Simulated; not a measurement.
{"formula": "Cu2MgSnTe4", "space_group": "I-4", "property": "Pockels effect", "method": {"name": "r²SCAN perturbation theory for χ⁽²⁾, the Raman tensors and the Born charges, and r²SCAN+rVV10 finite displacements for the vibrations at Γ, in a clamped cell at 0 K and at low optical frequency", "program": "The DFT code, with our own scripts for combining those by Veithen, Gonze and Ghosez's formula", "known_error": "The error of these figures isn't known, since our tests against measurement counted no such run."}, "notes": ["Copper's filled 3d levels lie too high in r²SCAN, which often makes the gap far too narrow, so the electrons' response may be several times too large.", "If spin–orbit coupling, which this response leaves out, makes the real gap narrower than r²SCAN's is without it, the electrons' response is probably larger, and if it closes or inverts the gap these values don't hold.", "The remaining notes are on the crystal's structure and ground state.", "The ground state's two gaps alone don't show whether spin–orbit coupling has inverted the bands.", "r²SCAN+rVV10 puts Cu's and Ag's filled d levels too high, so such a compound's gap is typically 0.6 to 1.1 eV too narrow, and can close.", "With spin–orbit coupling a gap in r²SCAN+rVV10 is usually too narrow, unless the bands are inverted, so it needn't be nearer the real one than the gap without."], "caution": "Some of these results are doubtful; see the notes after them.", "structure": {"cell": {"a": 6.178, "c": 12.358}, "sites": [["Cu", "2a", 0, 0, 0], ["Cu", "2c", 0, 0.5, 0.25], ["Mg", "2b", 0, 0, 0.5], ["Sn", "2d", 0, 0.5, 0.75], ["Te", "8g", 0.2196, 0.2509, 0.1233]], "relaxed_in": "r²SCAN+rVV10", "starting_structure": "a calculated one from the Open Quantum Materials Database"}, "values": {"largest_r_pm_per_V": null, "largest_n3r_pm_per_V": null, "largest_n3r_over_the_permittivity_along_the_field_pm_per_V": null}, "ground_state": {"method": "r²SCAN+rVV10", "program": "dft", "energy_above_hull_meV_per_atom": 30, "magnetic_order": "none"}, "notes_on_the_results": {"notes": ["This run failed a check, so its figures are only in these notes, as calculated, and aren't given as values. In r²SCAN+rVV10 the gap is only 0.21 eV, under our limit of 0.3 eV, below which a response of third order may be far off. In r²SCAN+rVV10 the least direct gap is only 0.28 eV, under our limit of 0.7 eV, below which a response of third order depends strongly on the gap, and may not be converged. In r²SCAN+rVV10 the least direct gap is only 0.28 eV, under our limit of 0.3 eV, below which the response to a field may not be converged.", "The electrons' response keeps r²SCAN's own gap, which is about 0.2 eV on its k-mesh, though a mesh can miss the band edges. The cell is clamped, as above its acoustic resonances, so the part that a piezoelectric strain adds is left out.", "r in pm/V, with its electrons' and its ions' parts in brackets, and x, y and z along a, b and c: r₆₃ = −12.0 (−11.1, −0.84), r₄₁ = −11.0 (−11.8, +0.78), r₅₁ = +3.96 (+3.62, +0.34), r₁₃ = +3.47 (+3.43, +0.04), and symmetry gives the rest.", "The largest coefficient for any polarisation of the light and direction of the field is 13.8 pm/V, for light polarised at θ = 57° from z and φ = −37° from x, and a field at θ = 51° from z and φ = −33° from x. The clamped permittivity along that field is 15.0.", "Of that coefficient, taken as positive, the electrons give +13.9 pm/V and the ions −0.08. The ions' largest parts come from the vibrations at 175 cm⁻¹ (−0.65 pm/V, with its kinetic energy 56% on Sn and 43% on Te), 179 cm⁻¹ (−0.48 pm/V, with 48% on Sn and 46% on Te) and 154 cm⁻¹ (+0.45 pm/V, with 74% on Cu and 22% on Te).", "The electrons' refractive index n at low frequency is 3.672 for light polarised across c and 3.574 along it. A field E changes the refractive index n by −n³rE/2.", "The product n³r reaches 668 pm/V, for about the same light and field as r.", "The ratio of n³r to the clamped permittivity along the field reaches 44.6 pm/V, for about the same light and field as r."]}, "run_times": {"this_property": ["r²SCAN DFPT Raman tensors and χ⁽²⁾ with their ground state (8 atoms, 4×4×4 k-mesh, 7×7×7 k-mesh for the density and further k-points of its own for the field's response): 54 min on 16 vCPUs (Intel Xeon).", "r²SCAN+rVV10 finite-difference Γ-point phonons with their ground state (8 atoms, 144 k-points): 1.8 min on 16 vCPUs (AMD EPYC).", "r²SCAN DFPT permittivity and Born charges with their ground state (8 atoms, 144 k-points, 10×10×10 k-mesh for the density and further k-points of its own for the field's response): 2.4 min on 16 vCPUs (AMD EPYC).", "Together these used 15 vCPU-hours."]}}